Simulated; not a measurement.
{"formula": "Y6IrTe5", "space_group": "C2/m", "property": "electric field gradients and quadrupole couplings", "method": {"name": "r²SCAN+rVV10", "program": "our DFT code", "known_error": "These runs use our DFT code's usual PAW data, as the ground state did."}, "notes": ["The gradients are for atoms at rest. Vzz is the tensor's principal value of largest size. A coupling is the size of eQVzz/h, for the isotope's tabulated quadrupole moment Q (Stone, IAEA, INDC(NDS)-0833, 2021). A site's number counts its element's sites in the structure's order.", "Spin–orbit coupling is left out, which can move the gradients at and beside Ir and Te. In our tests it moved some heavy elements' by next to nothing, and Bi's in Bi₂Se₃ by over half.", "The gradients are those of the magnetic state, whose order, uneven filling of the orbitals or slight distortion can give a site a gradient or an asymmetry that the structure's symmetry forbids. Where it makes a site's atoms differ, the largest is given. An NQR line leaves out the hyperfine field of that order, which would split it."], "caution": "Some of these results are doubtful; see the notes after them.", "values": {"sites": {"Y1": {"Vzz_1e21_V_per_m2": -4.45, "asymmetry": 0.15}, "Y2": {"Vzz_1e21_V_per_m2": -4.41, "asymmetry": 0.11}, "Ir": {"Vzz_1e21_V_per_m2": 12.5, "asymmetry": 0.04, "Vzz_axis": "at 45° to its shortest bond (to Y)", "isotope": "191Ir", "quadrupole_coupling_size_MHz": 247, "highest_NQR_line_MHz": 123}, "Te1": {"Vzz_1e21_V_per_m2": 8.75, "asymmetry": 0.57}, "Te2": {"Vzz_1e21_V_per_m2": -1.75, "asymmetry": 0.55}, "Te3": {"Vzz_1e21_V_per_m2": -5.4, "asymmetry": 0.22}}}, "structure": {"cell": {"a": 7.566, "b": 13.061, "c": 7.513, "beta": 109.52}, "sites": [["Y", "4i", 0.2156, 0, 0.7699], ["Y", "8j", 0.2197, 0.1475, 0.2219], ["Ir", "2a", 0, 0, 0], ["Te", "2d", 0, 0.5, 0.5], ["Te", "4g", 0, 0.3359, 0], ["Te", "4h", 0, 0.1796, 0.5]], "relaxed_in": "r²SCAN+rVV10", "starting_structure": "a guess, made by putting other elements into another crystal's structure, and relaxing or resizing it with learned potentials"}, "ground_state": {"method": "r²SCAN+rVV10", "program": "our DFT code", "energy_above_hull_meV_per_atom": 0, "magnetic_order": "ferromagnetic", "kind_of_order_is_decided_in_this_method": false}, "repeats": [{"of": "a calculation of field gradients", "report": ["Electric field gradients at Ir, by VASP in r²SCAN+rVV10, for the crystal at rest. Vzz is the tensor's principal value of largest size, in 10²¹ V/m², and η its asymmetry. C_Q is the size of eQVzz/h, for ¹⁹¹Ir, which has spin 3/2 and Q = +816 mb. Every atom is held where it was in our DFT code's calculation of the field gradients.", "Ir: Vzz = +13.5 at 45° to its shortest bond (to Y) and η = 0.01, so ¹⁹¹Ir has C_Q = 266 MHz and its NQR line at 133 MHz.", "Vzz at other sites: Y1 −3.65, Y2 −3.63, Te1 +8.90, Te2 −1.52, Te3 −5.42.", "Spin–orbit coupling is left out, which can move the gradients at and beside Ir and Te.", "The number of sites follows from the structure, which the repeat holds, so it isn't checked.", "In our repeats of about 150 crystals, VASP's gradients of over 10²¹ V/m² at Os to Hg differed in size from those of our DFT code by a median 19%, and were the larger four times in five."]}], "notes_on_the_results": {"notes": ["By Löwdin's projections in our DFT code, Ir's d orbitals hold 7.96 electrons, and dxy + dx²−y² − (dxz + dyz)/2 − dz² is −0.01, with z along the axis of Vzz. These counts move charge from anions to cations, so they compare only between sites with like neighbours, and to about 0.03 electron. A positive imbalance makes Vzz more positive, but uneven p orbitals, which aren't counted, often outweigh it.", "The gradient at Ir is less sure than the known error says.", "At Y1, Y2, Te1, Te2 and Te3, a coarser mesh of k-points may change the gradient by up to a quarter, or by 0.04 × 10²¹ V/m² where it is small.", "The remaining notes are on the crystal's structure and ground state.", "The magnetic order is undecided, since the lowest states are too close to rank with confidence. DFT often gives a metal weak moments that the real one lacks, so this one's may not be real."]}, "run_times": {"this_property": ["Our DFT code, r²SCAN+rVV10 single point with electric field gradients (12 atoms, 576 k-points, spin-polarised): 3.4 min on 16 vCPUs (Intel Xeon).", "Our DFT code, r²SCAN+rVV10 single point with electric field gradients on a coarser k-mesh as a check (12 atoms, 294 k-points, spin-polarised): 61 s on 16 vCPUs (Intel Xeon).", "Our DFT code, r²SCAN+rVV10 single point (12 atoms, 294 k-points, spin-polarised): 80 s on 16 vCPUs (AMD EPYC).", "Together these used 92 vCPU-minutes."]}}